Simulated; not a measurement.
{"formula": "V2Mn4Ga3", "space_group": "P-3m1", "property": "electric field gradients and quadrupole couplings", "method": {"name": "r²SCAN", "program": "dft", "known_error": "In our tests on 74 crystals, none a known magnet or with a U, 83 quadrupole couplings lay typically 10% from the measured ones, but small ones can be far off, and in four salts with nearly degenerate d orbitals Fe's Mössbauer splittings were mostly 1.6 to 3 times too large."}, "notes": ["The gradients are for atoms at rest. Vzz is the tensor's principal value of largest size. A coupling is the size of eQVzz/h, for the isotope's tabulated quadrupole moment Q (Stone, IAEA, INDC(NDS)-0833, 2021). A site's number counts its element's sites in the structure's order.", "The gradients are those of the magnetic state, whose order, uneven filling of the orbitals or slight distortion can give a site a gradient or an asymmetry that the structure's symmetry forbids. Where it makes a site's atoms differ, the largest is given. An NQR line leaves out the hyperfine field of that order, which would split it.", "The remaining notes are on the crystal's structure and ground state.", "r²SCAN can give a metal moments that are too large, or that the real one lacks, and can choose the wrong order.", "r²SCAN's large moments on Mn made several metals' volumes over 5% too large in our tests."], "caution": "Some of these results are doubtful; see the notes after them.", "structure": {"cell": {"a": 4.294, "c": 7.932}, "sites": [["V", "2d", "1/3", "2/3", 0.2207], ["Mn", "2c", 0, 0, 0.3292], ["Mn", "2d", "1/3", "2/3", 0.8941], ["Ga", "1a", 0, 0, 0], ["Ga", "2d", "1/3", "2/3", 0.5736]], "relaxed_in": "r²SCAN", "starting_structure": "a calculated one from the Alexandria database"}, "values": {"sites": {"V": {"Vzz_1e21_V_per_m2": 1.56, "asymmetry": 0.0, "isotope": "51V", "quadrupole_coupling_size_MHz": 1.96, "highest_NQR_line_MHz": 0.421}, "Mn1": {"Vzz_1e21_V_per_m2": 0.72, "asymmetry": 0.0, "isotope": "55Mn", "quadrupole_coupling_size_MHz": 5.72, "highest_NQR_line_MHz": 1.72}, "Mn2": {"Vzz_1e21_V_per_m2": -0.8, "asymmetry": 0.0, "isotope": "55Mn", "quadrupole_coupling_size_MHz": 6.38, "highest_NQR_line_MHz": 1.91}, "Ga1": {"Vzz_1e21_V_per_m2": 0.39, "asymmetry": 0.0, "Vzz_axis": "along c (towards a neighbouring Mn)", "isotope": "69Ga", "quadrupole_coupling_size_MHz": 1.6, "highest_NQR_line_MHz": 0.801}, "Ga2": {"Vzz_1e21_V_per_m2": -2.76, "asymmetry": 0.0, "Vzz_axis": "along c (along its bonds to Mn and V)", "isotope": "69Ga", "quadrupole_coupling_size_MHz": 11.4, "highest_NQR_line_MHz": 5.7}}}, "ground_state": {"method": "r²SCAN", "program": "dft", "energy_above_hull_meV_per_atom": 43, "magnetic_order": "antiferromagnetic"}, "notes_on_the_results": {"notes": ["By Löwdin's projections, Ga1's p orbital along the axis of Vzz holds 1.02 electrons, and the two across it 1.03 each on average; Ga2's p orbital along the axis of Vzz holds 0.96 electrons, and the two across it 0.87 each on average. These counts move charge from anions to cations, so they compare only between sites with like neighbours, and to about 0.03 electron. In our tests an imbalance of under 0.2 electron followed the gradient poorly.", "At V, Mn1 and Mn2, a coarser mesh of k-points may change the gradient by up to a quarter, or by 0.04 × 10²¹ V/m² where it is small."]}, "run_times": {"this_property": ["r²SCAN single point with electric field gradients, 2 runs (18 atoms, spin-polarised): 32 s (450 k-points) and 49 s (900 k-points) on 16 vCPUs (Intel Xeon).", "r²SCAN single point (18 atoms, 450 k-points, spin-polarised): 57 s on 16 vCPUs (Intel Xeon).", "Together these used 37 vCPU-minutes."]}}